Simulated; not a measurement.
{"subject": "A step of wet etching: the Si–H bond of SiH(NH₂)₂–H, attacked in water by water, with 3 further water molecules", "context": "The cluster is a free molecule that stands for one site of hydrogen-rich nitride or polysilazane, with no lattice to hold it. The etchant is met in rinses and every aqueous bath. Clusters and etchants are crossed systematically, so this needn't be a workable etch, and one step's rate isn't a film's etch rate.", "cluster_smiles": "N[SiH:1](N)[H:2]", "etchant_smiles": "[OH2:3]", "numbered_atoms": "1 is the centre, 2 leaves it, and 3 or an atom like it attacks. Protons on N, O, S and halogens are free to move, so the names are of the starting forms.", "total_charge": 0, "method": {"search": "A learned potential (OrbMol-v2), with a correction for the solvent that we fitted to DFT, searched at random for the complexes, intermediates and saddles, with protons passing directly or by way of the other molecules. It kept only paths on which the named etchant breaks the named bond, though a water may bind the centre too, and which leave the cluster's other bonds whole. So an attack by another of the molecules, on another bond or on a capping group may be faster. Most of that search ran on a quicker network that we taught to copy the potential, which then refined the lowest. All structures are closed shells, so no path by way of radicals, or of the solid's own electrons and holes, was searched.", "structures_and_vibrations": "B3LYP-D4 in PySCF, in a C-PCM continuum of water with SMD's radii (but at least 2 Å for metals), then converged the lowest candidates, followed each saddle downhill to both its ends by relaxations in short steps, and gave the vibrations, by differences of its forces. Its basis is def2-SVP on H to F, and def2-TZVP on heavier atoms without the main groups' f functions, with diffuse functions on N, chalcogens and halogens. Every structure, vibration and energy here is from DFT or beyond. ", "energies": "Final energies are single points by PySCF, in the def2-TZVPD basis with density fitting, in SMD's continuum of water at 25 °C, with SMD18's radii for Br and I and at least 2 Å for each metal. Elements past Kr have def2's scalar-relativistic core potentials, and there is no other relativity, no spin–orbit coupling and no counterpoise correction. The second continuum is C-PCM, with 1.2 times the van der Waals radii (1.32 Å for H, and at least 2.4 Å for metals) and no surface tensions. The values in a vacuum are on the same structures. There most ions with two or more negative charges don't bind their last electrons, which only the basis holds in. CCSD(T) is a composite estimate of its basis limit in a vacuum, with ωB97M-V's solvation energy added: Hartree–Fock in quadruple zeta, MP2's correlation extrapolated from triple and quadruple zeta (both by PySCF), and Psi4's DLPNO-CCSD(T) less its local MP2 in triple zeta, with its normal cut-offs, but for a tight one on pairs and looser ones on triples. The bases are jun-cc-pV(n+d)Z for H, B to F and Al to Cl, cc-pwCVnZ for the d block, and aug-cc-pwCVnZ less its highest diffuse shell for the heavier p block, with core potentials from Cu on. The d block's outer cores and the heavier p block's d shells are correlated, and other cores are frozen. On 14 small reactions of ours, the local approximation was 0.014 eV (0.6% of their mean size) from canonical CCSD(T) on average, and at most 0.04 eV (3%), and bound every complex a little too weakly.", "charges_and_bond_orders": "Charges, Wiberg's bond orders (both in intrinsic atomic orbitals) and frontier levels are ωB97M-V's in SMD. Atoms are numbered by their lines in that point's own structure, and angles are in degrees.", "free_energies": "A free energy adds to each method's energy the zero-point and thermal terms of a rigid rotor and harmonic oscillator, with Grimme's free-rotor entropy for soft modes, at 1 mol/L. Each state is the lowest arrangement that was found for it, with no symmetry number or entropy of conformers, so values are for one bond. Changes of conformer and of hydrogen bonds, the moves of protons away from an intermediate's centre or within the reactants' and products' complexes, and a metal's uptake of water are all taken to be fast.", "barriers_and_rates": "The barrier is the largest rise in free energy along the path, from the separate reactants, their complex, or any intermediate that is reached before that rise's top. B3LYP-D4, with estimated thermal terms, judges which minima off the path are so reached. But where such a minimum seemed deep enough to raise the barrier, and its way in lay within about 30 kJ/mol of that top, ωB97M-V at 25 °C settles it for all methods. Every method's barrier is along the path that is lowest by ωB97M-V, which needn't be its own lowest. Rates are Eyring's, with no tunnelling or recrossing. The continuum is that of pure water at 25 °C at every temperature, which is a rough stand-in for a hot or concentrated bath, and its own entropy is counted in the energy. Bringing molecules together costs a gas's entropy here, so a barrier from the separate reactants probably grows too fast with temperature, by roughly 15 kJ/mol in 100 K, and these rates give no reliable activation energy."}, "known_errors": "These calculations missed their check against measurements, in every method. On 31 measured rates of molecules in water, ωB97M-V's barriers are 13 kJ/mol (17%) off on average, which is over a hundredfold in rate. It orders 49 of 53 clearly different pairs of molecules' rates rightly, but its differences are about as far off as the measured ones are large. Against 19 etch rates of Si, Ge and their compounds, each taken as one site's barrier, it's 27 kJ/mol (30%) off, and orders only 16 of 21 clear pairs rightly, so it doesn't predict selectivities. Its 22 activation energies are 30 kJ/mol (51%) too low on average. No molecule tested an oxidation, fluoride's attack on Si, or any bond of Si or Ge but Si–O, and nothing tested HfO₂, ZrO₂, a low-k film or any III–V compound but AlN. For Si–Si and Si–H bonds, ωB97M-V's barriers are 4 kJ/mol (5%) off on average against five etch rates of silicon, in baths with no oxidant. In our own tests, three new searches in place of the one, with an earlier and less thorough way of following them up, moved 102 barriers by 4 kJ/mol (6%) on average, 13 of them by over 10, and by at most 26. Converging and vibrating the structures again in a triple-zeta basis on every atom moved 21 smaller cases' barriers by 1.2 kJ/mol (1.4%) on average, and by at most 4. The forces leave out the grid's response. Adding it, on a finer grid, moved 34 structures' free energies by 0.3 kJ/mol on average (0.4% of a typical barrier), and by at most 3.", "separate_reactants": {"about": "The zero of every level is the cluster alone at 1 mol/L, and the etchant together with its waters at 13.8 mol/L, which is pure water's 55.3 shared among such clusters, each in the continuum.", "cluster": {"centre": "Si2", "centre's_charge": 1.24, "centre's_neighbours": [{"atoms": "Si2–H6", "group": "H, which leaves", "length_ang": 1.483, "bond_order": 0.9, "charge": -0.2}, {"atoms": "Si2–N1", "group": "NH₂", "length_ang": 1.726, "bond_order": 0.84, "charge": -1.06, "hydrogen_bonds_accepted": 0, "angle_from_the_leaving_atom": 106}, {"atoms": "Si2–N3", "group": "NH₂", "length_ang": 1.726, "bond_order": 0.84, "charge": -1.06, "hydrogen_bonds_accepted": 0, "angle_from_the_leaving_atom": 106}, {"atoms": "Si2–H7", "group": "H", "length_ang": 1.483, "bond_order": 0.9, "charge": -0.2, "angle_from_the_leaving_atom": 113}], "highest_filled_eV": -9.402, "lowest_empty_eV": 1.186}, "etchant_with_its_waters": {"molecules": "4 H₂O", "highest_filled_eV": -11.552}}, "mechanism": "associative: the centre takes a new group, and the bond breaks afterwards", "lowest_path_found": [{"point": "the reactants' complex", "molecules": "SiH₆N₂ + 4 H₂O", "free_energy_at_25_C_kJ_per_mol": {"ωB97M-V": 16.4, "PBE0-D3(BJ)": 8.7, "r²SCAN-D4": 9.6, "LC-ωPBE-D3(BJ)": 14.8, "CCSD(T)": 17.3, "ωB97M-V in C-PCM": 19.6}, "energy_without_thermal_terms_by_ωB97M-V_kJ_per_mol": -28.8, "centre": "Si2", "centre's_charge": 1.26, "centre's_neighbours": [{"atoms": "Si2–H4", "group": "H, which leaves", "length_ang": 1.486, "bond_order": 0.89, "charge": -0.2}, {"atoms": "Si2–N1", "group": "NH₂", "length_ang": 1.734, "bond_order": 0.81, "charge": -1.01, "hydrogen_bonds_accepted": 1, "angle_from_the_leaving_atom": 105}, {"atoms": "Si2–N3", "group": "NH₂", "length_ang": 1.735, "bond_order": 0.81, "charge": -1.02, "hydrogen_bonds_accepted": 1, "angle_from_the_leaving_atom": 115}, {"atoms": "Si2–H11", "group": "H", "length_ang": 1.486, "bond_order": 0.89, "charge": -0.2, "angle_from_the_leaving_atom": 109}]}, {"point": "saddle 1", "what": "Between the two ends of its descents, Si2–O5 forms and H21 moves from O8 to N1.", "unstable_mode_per_cm": "278i", "that_mode_mostly_changes": ["O8–H21", "N1–H21"], "free_energy_at_25_C_kJ_per_mol": {"ωB97M-V": 71.2, "PBE0-D3(BJ)": 64.4, "r²SCAN-D4": 56.9, "LC-ωPBE-D3(BJ)": 66.4, "CCSD(T)": 79.2, "ωB97M-V in C-PCM": 76.4}, "energy_without_thermal_terms_by_ωB97M-V_kJ_per_mol": 28.7, "centre": "Si2", "centre's_charge": 1.24, "centre's_neighbours": [{"atoms": "Si2–H4", "group": "H, which leaves", "length_ang": 1.479, "bond_order": 0.86, "charge": -0.21}, {"atoms": "Si2–N1", "group": "NH₃", "length_ang": 1.856, "bond_order": 0.58, "charge": -0.84, "hydrogen_bonds_accepted": 0, "angle_from_the_leaving_atom": 96}, {"atoms": "Si2–N3", "group": "NH₂", "length_ang": 1.713, "bond_order": 0.85, "charge": -1.04, "hydrogen_bonds_accepted": 0, "angle_from_the_leaving_atom": 124}, {"atoms": "Si2–O5", "group": "OH₂", "length_ang": 2.273, "bond_order": 0.22, "charge": -0.74, "hydrogen_bonds_accepted": 0, "angle_from_the_leaving_atom": 81}, {"atoms": "Si2–H11", "group": "H", "length_ang": 1.477, "bond_order": 0.88, "charge": -0.19, "angle_from_the_leaving_atom": 113}], "other_changing_bonds": [{"atoms": "N1–H21", "length_ang": 1.162, "bond_order": 0.58}, {"atoms": "O8–H21", "length_ang": 1.396, "bond_order": 0.29}]}, {"point": "intermediate 1", "what": "an adduct", "molecules": "SiH₉N₂O⁺ + OH⁻ + 2 H₂O", "free_energy_at_25_C_kJ_per_mol": {"ωB97M-V": 53.8, "PBE0-D3(BJ)": 43.3, "r²SCAN-D4": 34.2, "LC-ωPBE-D3(BJ)": 46.0, "CCSD(T)": 61.5, "ωB97M-V in C-PCM": 59.0}, "energy_without_thermal_terms_by_ωB97M-V_kJ_per_mol": 7.5, "centre": "Si2", "centre's_charge": 1.27, "centre's_neighbours": [{"atoms": "Si2–H4", "group": "H, which leaves", "length_ang": 1.482, "bond_order": 0.85, "charge": -0.23}, {"atoms": "Si2–N1", "group": "NH₃", "length_ang": 2.014, "bond_order": 0.43, "charge": -0.77, "hydrogen_bonds_accepted": 0, "angle_from_the_leaving_atom": 89}, {"atoms": "Si2–N3", "group": "NH₂", "length_ang": 1.716, "bond_order": 0.84, "charge": -1.05, "hydrogen_bonds_accepted": 0, "angle_from_the_leaving_atom": 122}, {"atoms": "Si2–O5", "group": "OH₂", "length_ang": 1.871, "bond_order": 0.44, "charge": -0.74, "hydrogen_bonds_accepted": 0, "angle_from_the_leaving_atom": 90}, {"atoms": "Si2–H11", "group": "H", "length_ang": 1.482, "bond_order": 0.85, "charge": -0.23, "angle_from_the_leaving_atom": 116}], "imaginary_modes_counted_as_real_per_cm": ["12i"]}, {"point": "saddle 2", "what": "Between the two ends of its descents, H14 moves from O5 to O8 and H16 moves from O8 to O6.", "unstable_mode_per_cm": "414i", "that_mode_mostly_changes": ["O6–H16", "O8–H16"], "free_energy_at_25_C_kJ_per_mol": {"ωB97M-V": 50.7, "PBE0-D3(BJ)": 38.9, "r²SCAN-D4": 28.8, "LC-ωPBE-D3(BJ)": 42.0, "CCSD(T)": 59.0, "ωB97M-V in C-PCM": 54.8}, "energy_without_thermal_terms_by_ωB97M-V_kJ_per_mol": 8.3, "note": "By ωB97M-V, with the thermal terms, it lies under a neighbouring minimum, and so is no barrier from that side.", "centre": "Si2", "centre's_charge": 1.27, "centre's_neighbours": [{"atoms": "Si2–H4", "group": "H, which leaves", "length_ang": 1.483, "bond_order": 0.85, "charge": -0.23}, {"atoms": "Si2–N1", "group": "NH₃", "length_ang": 2.02, "bond_order": 0.42, "charge": -0.77, "hydrogen_bonds_accepted": 0, "angle_from_the_leaving_atom": 88}, {"atoms": "Si2–N3", "group": "NH₂", "length_ang": 1.717, "bond_order": 0.83, "charge": -1.05, "hydrogen_bonds_accepted": 0, "angle_from_the_leaving_atom": 122}, {"atoms": "Si2–O5", "group": "OH₂", "length_ang": 1.86, "bond_order": 0.45, "charge": -0.75, "hydrogen_bonds_accepted": 0, "angle_from_the_leaving_atom": 90}, {"atoms": "Si2–H11", "group": "H", "length_ang": 1.483, "bond_order": 0.85, "charge": -0.23, "angle_from_the_leaving_atom": 116}], "other_changing_bonds": [{"atoms": "O5–H14", "length_ang": 1.055, "bond_order": 0.61}, {"atoms": "O6–H16", "length_ang": 1.329, "bond_order": 0.34}, {"atoms": "O8–H14", "length_ang": 1.463, "bond_order": 0.24}, {"atoms": "O8–H16", "length_ang": 1.124, "bond_order": 0.52}]}, {"point": "intermediate 2", "what": "an adduct", "molecules": "SiH₈N₂O + 3 H₂O", "free_energy_at_25_C_kJ_per_mol": {"ωB97M-V": -11.6, "PBE0-D3(BJ)": -15.3, "r²SCAN-D4": -17.8, "LC-ωPBE-D3(BJ)": -14.8, "CCSD(T)": -11.5, "ωB97M-V in C-PCM": -8.4}, "energy_without_thermal_terms_by_ωB97M-V_kJ_per_mol": -66.2, "centre": "Si2", "centre's_charge": 1.28, "centre's_neighbours": [{"atoms": "Si2–H4", "group": "H, which leaves", "length_ang": 1.488, "bond_order": 0.85, "charge": -0.23}, {"atoms": "Si2–N1", "group": "NH₂", "length_ang": 1.756, "bond_order": 0.76, "charge": -1.01, "hydrogen_bonds_accepted": 1, "angle_from_the_leaving_atom": 120}, {"atoms": "Si2–N3", "group": "NH₃", "length_ang": 2.121, "bond_order": 0.36, "charge": -0.77, "hydrogen_bonds_accepted": 0, "angle_from_the_leaving_atom": 84}, {"atoms": "Si2–O7", "group": "OH", "length_ang": 1.753, "bond_order": 0.58, "charge": -0.9, "hydrogen_bonds_accepted": 1, "angle_from_the_leaving_atom": 97}, {"atoms": "Si2–H11", "group": "H", "length_ang": 1.482, "bond_order": 0.86, "charge": -0.22, "angle_from_the_leaving_atom": 119}]}, {"point": "saddle 3", "what": "Between the two ends of its descents, H10 moves from O8 to N1 and H14 moves from O7 to O8.", "unstable_mode_per_cm": "1081i", "that_mode_mostly_changes": ["O8–H10", "N1–H10"], "free_energy_at_25_C_kJ_per_mol": {"ωB97M-V": 22.3, "PBE0-D3(BJ)": 9.8, "r²SCAN-D4": 2.7, "LC-ωPBE-D3(BJ)": 15.1, "CCSD(T)": 25.7, "ωB97M-V in C-PCM": 25.7}, "energy_without_thermal_terms_by_ωB97M-V_kJ_per_mol": -25.0, "centre": "Si2", "centre's_charge": 1.29, "centre's_neighbours": [{"atoms": "Si2–H4", "group": "H, which leaves", "length_ang": 1.486, "bond_order": 0.86, "charge": -0.23}, {"atoms": "Si2–N1", "group": "NH₃", "length_ang": 1.901, "bond_order": 0.55, "charge": -0.89, "hydrogen_bonds_accepted": 0, "angle_from_the_leaving_atom": 93}, {"atoms": "Si2–N3", "group": "NH₃", "length_ang": 2.044, "bond_order": 0.4, "charge": -0.77, "hydrogen_bonds_accepted": 0, "angle_from_the_leaving_atom": 86}, {"atoms": "Si2–O7", "group": "OH", "length_ang": 1.682, "bond_order": 0.71, "charge": -0.91, "hydrogen_bonds_accepted": 1, "angle_from_the_leaving_atom": 119}, {"atoms": "Si2–H11", "group": "H", "length_ang": 1.485, "bond_order": 0.86, "charge": -0.23, "angle_from_the_leaving_atom": 120}], "other_changing_bonds": [{"atoms": "N1–H10", "length_ang": 1.27, "bond_order": 0.47}, {"atoms": "O8–H10", "length_ang": 1.246, "bond_order": 0.4}, {"atoms": "O8–H14", "length_ang": 1.687, "bond_order": 0.14}]}, {"point": "intermediate 3", "what": "an adduct", "molecules": "SiH₈N₂O + 3 H₂O", "free_energy_at_25_C_kJ_per_mol": {"ωB97M-V": -28.9, "PBE0-D3(BJ)": -34.1, "r²SCAN-D4": -42.0, "LC-ωPBE-D3(BJ)": -35.9, "CCSD(T)": -28.9, "ωB97M-V in C-PCM": -16.8}, "energy_without_thermal_terms_by_ωB97M-V_kJ_per_mol": -76.2, "centre": "Si2", "centre's_charge": 1.27, "centre's_neighbours": [{"atoms": "Si2–H4", "group": "H, which leaves", "length_ang": 1.487, "bond_order": 0.85, "charge": -0.23}, {"atoms": "Si2–N1", "group": "NH₃", "length_ang": 2.036, "bond_order": 0.4, "charge": -0.76, "hydrogen_bonds_accepted": 0, "angle_from_the_leaving_atom": 88}, {"atoms": "Si2–N3", "group": "NH₃", "length_ang": 2.029, "bond_order": 0.41, "charge": -0.76, "hydrogen_bonds_accepted": 0, "angle_from_the_leaving_atom": 88}, {"atoms": "Si2–O7", "group": "O", "length_ang": 1.611, "bond_order": 0.89, "charge": -1.04, "hydrogen_bonds_accepted": 3, "angle_from_the_leaving_atom": 122}, {"atoms": "Si2–H11", "group": "H", "length_ang": 1.487, "bond_order": 0.85, "charge": -0.23, "angle_from_the_leaving_atom": 116}], "imaginary_modes_counted_as_real_per_cm": ["60i"]}, {"point": "saddle 4", "what": "Between the two ends of its descents, Si2–O8 forms, H17 moves from O8 to O6 and H19 moves from O6 to O7.", "unstable_mode_per_cm": "152i", "that_mode_mostly_changes": ["Si2–O8"], "free_energy_at_25_C_kJ_per_mol": {"ωB97M-V": 39.7, "PBE0-D3(BJ)": 36.4, "r²SCAN-D4": 24.6, "LC-ωPBE-D3(BJ)": 34.1, "CCSD(T)": 47.8, "ωB97M-V in C-PCM": 51.4}, "energy_without_thermal_terms_by_ωB97M-V_kJ_per_mol": -18.3, "centre": "Si2", "centre's_charge": 1.25, "centre's_neighbours": [{"atoms": "Si2–H4", "group": "H, which leaves", "length_ang": 1.494, "bond_order": 0.85, "charge": -0.23}, {"atoms": "Si2–N1", "group": "NH₃", "length_ang": 1.994, "bond_order": 0.45, "charge": -0.75, "hydrogen_bonds_accepted": 0, "angle_from_the_leaving_atom": 94}, {"atoms": "Si2–N3", "group": "NH₃", "length_ang": 1.973, "bond_order": 0.45, "charge": -0.75, "hydrogen_bonds_accepted": 0, "angle_from_the_leaving_atom": 94}, {"atoms": "Si2–O7", "group": "OH", "length_ang": 1.687, "bond_order": 0.68, "charge": -0.94, "hydrogen_bonds_accepted": 1, "angle_from_the_leaving_atom": 101}, {"atoms": "Si2–O8", "group": "OH₂", "length_ang": 2.389, "bond_order": 0.18, "charge": -0.8, "hydrogen_bonds_accepted": 0, "angle_from_the_leaving_atom": 178}, {"atoms": "Si2–H11", "group": "H", "length_ang": 1.489, "bond_order": 0.83, "charge": -0.23, "angle_from_the_leaving_atom": 103}], "other_changing_bonds": [{"atoms": "O6–H17", "length_ang": 1.486, "bond_order": 0.23}, {"atoms": "O7–H19", "length_ang": 1.022, "bond_order": 0.66}, {"atoms": "O8–H17", "length_ang": 1.045, "bond_order": 0.63}]}, {"point": "intermediate 4", "what": "an adduct", "molecules": "SiH₁₀N₂O₂ + 2 H₂O", "free_energy_at_25_C_kJ_per_mol": {"ωB97M-V": -30.9, "PBE0-D3(BJ)": -30.5, "r²SCAN-D4": -38.7, "LC-ωPBE-D3(BJ)": -33.8, "CCSD(T)": -27.5, "ωB97M-V in C-PCM": -28.0}, "energy_without_thermal_terms_by_ωB97M-V_kJ_per_mol": -94.8, "centre": "Si2", "centre's_charge": 1.29, "centre's_neighbours": [{"atoms": "Si2–H4", "group": "H, which leaves", "length_ang": 1.511, "bond_order": 0.76, "charge": -0.29}, {"atoms": "Si2–N1", "group": "NH₃", "length_ang": 2.078, "bond_order": 0.38, "charge": -0.76, "hydrogen_bonds_accepted": 0, "angle_from_the_leaving_atom": 86}, {"atoms": "Si2–N3", "group": "NH₃", "length_ang": 2.075, "bond_order": 0.38, "charge": -0.76, "hydrogen_bonds_accepted": 0, "angle_from_the_leaving_atom": 87}, {"atoms": "Si2–O7", "group": "OH", "length_ang": 1.775, "bond_order": 0.56, "charge": -0.9, "hydrogen_bonds_accepted": 1, "angle_from_the_leaving_atom": 94}, {"atoms": "Si2–O8", "group": "OH", "length_ang": 1.772, "bond_order": 0.56, "charge": -0.91, "hydrogen_bonds_accepted": 1, "angle_from_the_leaving_atom": 94}, {"atoms": "Si2–H11", "group": "H", "length_ang": 1.502, "bond_order": 0.76, "charge": -0.28, "angle_from_the_leaving_atom": 171}]}, {"point": "saddle 5", "what": "Between the two ends of its descents, Si2–H4 breaks.", "unstable_mode_per_cm": "413i", "that_mode_mostly_changes": ["Si2–H4"], "free_energy_at_25_C_kJ_per_mol": {"ωB97M-V": 33.5, "PBE0-D3(BJ)": 27.0, "r²SCAN-D4": 17.9, "LC-ωPBE-D3(BJ)": 31.1, "CCSD(T)": 45.4, "ωB97M-V in C-PCM": 40.4}, "energy_without_thermal_terms_by_ωB97M-V_kJ_per_mol": -16.0, "centre": "Si2", "centre's_charge": 1.51, "centre's_neighbours": [{"atoms": "Si2–H4", "group": "H, which leaves", "length_ang": 2.356, "bond_order": 0.2, "charge": -0.48}, {"atoms": "Si2–N1", "group": "NH₃", "length_ang": 1.963, "bond_order": 0.45, "charge": -0.76, "hydrogen_bonds_accepted": 0, "angle_from_the_leaving_atom": 88}, {"atoms": "Si2–N3", "group": "NH₃", "length_ang": 1.986, "bond_order": 0.44, "charge": -0.77, "hydrogen_bonds_accepted": 0, "angle_from_the_leaving_atom": 88}, {"atoms": "Si2–O7", "group": "OH", "length_ang": 1.685, "bond_order": 0.68, "charge": -0.94, "hydrogen_bonds_accepted": 0, "angle_from_the_leaving_atom": 176}, {"atoms": "Si2–O8", "group": "OH", "length_ang": 1.69, "bond_order": 0.65, "charge": -0.95, "hydrogen_bonds_accepted": 0, "angle_from_the_leaving_atom": 74}, {"atoms": "Si2–H11", "group": "H", "length_ang": 1.479, "bond_order": 0.81, "charge": -0.24, "angle_from_the_leaving_atom": 74}]}, {"point": "intermediate 5", "what": "an intermediate with the bond broken and a new group on the centre", "molecules": "SiH₉N₂O₂⁺ + H⁻ + 2 H₂O", "free_energy_at_25_C_kJ_per_mol": {"ωB97M-V": 0.7, "PBE0-D3(BJ)": -5.4, "r²SCAN-D4": -18.7, "LC-ωPBE-D3(BJ)": -1.5, "CCSD(T)": 10.3, "ωB97M-V in C-PCM": 5.5}, "energy_without_thermal_terms_by_ωB97M-V_kJ_per_mol": -54.1, "centre": "Si2", "centre's_charge": 1.59, "centre's_neighbours": [{"atoms": "Si2–H4", "group": "H, which leaves", "length_ang": 3.659, "bond_order": 0, "charge": -0.55}, {"atoms": "Si2–N1", "group": "NH₃", "length_ang": 1.965, "bond_order": 0.46, "charge": -0.78, "hydrogen_bonds_accepted": 0, "angle_from_the_leaving_atom": 61}, {"atoms": "Si2–N3", "group": "NH₃", "length_ang": 1.973, "bond_order": 0.43, "charge": -0.76, "hydrogen_bonds_accepted": 0, "angle_from_the_leaving_atom": 121}, {"atoms": "Si2–O7", "group": "OH", "length_ang": 1.643, "bond_order": 0.78, "charge": -0.95, "hydrogen_bonds_accepted": 0, "angle_from_the_leaving_atom": 33}, {"atoms": "Si2–O8", "group": "OH", "length_ang": 1.669, "bond_order": 0.71, "charge": -0.92, "hydrogen_bonds_accepted": 0, "angle_from_the_leaving_atom": 118}, {"atoms": "Si2–H11", "group": "H", "length_ang": 1.48, "bond_order": 0.81, "charge": -0.25, "angle_from_the_leaving_atom": 116}]}, {"point": "saddle 6", "what": "Between the two ends of its descents, H19 moves from O7 to H4.", "unstable_mode_per_cm": "1268i", "that_mode_mostly_changes": ["H4–H19", "O7–H19"], "free_energy_at_25_C_kJ_per_mol": {"ωB97M-V": 4.0, "PBE0-D3(BJ)": -2.7, "r²SCAN-D4": -20.0, "LC-ωPBE-D3(BJ)": 2.5, "CCSD(T)": 12.7, "ωB97M-V in C-PCM": 11.6}, "energy_without_thermal_terms_by_ωB97M-V_kJ_per_mol": -41.3, "centre": "Si2", "centre's_charge": 1.58, "centre's_neighbours": [{"atoms": "Si2–H4", "group": "H₂, which leaves", "length_ang": 3.492, "bond_order": 0, "charge": -0.41}, {"atoms": "Si2–N1", "group": "NH₃", "length_ang": 1.99, "bond_order": 0.44, "charge": -0.77, "hydrogen_bonds_accepted": 0, "angle_from_the_leaving_atom": 64}, {"atoms": "Si2–N3", "group": "NH₃", "length_ang": 1.994, "bond_order": 0.41, "charge": -0.76, "hydrogen_bonds_accepted": 0, "angle_from_the_leaving_atom": 121}, {"atoms": "Si2–O7", "group": "OH", "length_ang": 1.618, "bond_order": 0.87, "charge": -1.04, "hydrogen_bonds_accepted": 1, "angle_from_the_leaving_atom": 30}, {"atoms": "Si2–O8", "group": "OH", "length_ang": 1.678, "bond_order": 0.69, "charge": -0.93, "hydrogen_bonds_accepted": 0, "angle_from_the_leaving_atom": 119}, {"atoms": "Si2–H11", "group": "H", "length_ang": 1.484, "bond_order": 0.8, "charge": -0.26, "angle_from_the_leaving_atom": 118}], "other_changing_bonds": [{"atoms": "H4–H19", "length_ang": 1.045, "bond_order": 0.46}, {"atoms": "O7–H19", "length_ang": 1.205, "bond_order": 0.42}]}, {"point": "the products' complex", "molecules": "SiH₈N₂O₂ + H₂ + 2 H₂O", "free_energy_at_25_C_kJ_per_mol": {"ωB97M-V": -99.3, "PBE0-D3(BJ)": -94.1, "r²SCAN-D4": -113.3, "LC-ωPBE-D3(BJ)": -101.6, "CCSD(T)": -99.4, "ωB97M-V in C-PCM": -87.4}, "energy_without_thermal_terms_by_ωB97M-V_kJ_per_mol": -133.2, "centre": "Si2", "centre's_charge": 1.57, "centre's_neighbours": [{"atoms": "Si2–H4", "group": "H₂, which leaves", "length_ang": 3.781, "bond_order": 0, "charge": -0.0}, {"atoms": "Si2–N1", "group": "NH₃", "length_ang": 2.001, "bond_order": 0.41, "charge": -0.76, "hydrogen_bonds_accepted": 0}, {"atoms": "Si2–N3", "group": "NH₃", "length_ang": 2.035, "bond_order": 0.4, "charge": -0.76, "hydrogen_bonds_accepted": 0}, {"atoms": "Si2–O7", "group": "O", "length_ang": 1.596, "bond_order": 0.95, "charge": -1.08, "hydrogen_bonds_accepted": 2}, {"atoms": "Si2–O8", "group": "OH", "length_ang": 1.681, "bond_order": 0.69, "charge": -0.93, "hydrogen_bonds_accepted": 0}, {"atoms": "Si2–H11", "group": "H", "length_ang": 1.486, "bond_order": 0.79, "charge": -0.27}]}], "barrier": {"at_25_C_kJ_per_mol": {"ωB97M-V": 71.2, "PBE0-D3(BJ)": 70.5, "r²SCAN-D4": 66.6, "LC-ωPBE-D3(BJ)": 69.9, "CCSD(T)": 79.2, "ωB97M-V in C-PCM": 76.4}, "range_over_the_methods_kJ_per_mol": 12.6, "that_range_as_percent_of_ωB97M-V's_barrier": 18, "by_ωB97M-V_it_runs": "from the separate reactants to saddle 1", "its_parts_by_ωB97M-V_kJ_per_mol": {"energy_in_a_vacuum": 45.5, "the_continuum": -16.8, "zero_point_energy": 1.9, "thermal_enthalpy": -1.8, "minus_T_times_entropy": 42.4}, "the_same_rise_by_the_structures'_B3LYP-D4_kJ_per_mol": 67.8}, "rates": [{"celsius": 25, "barrier_by_ωB97M-V_kJ_per_mol": 71.2, "log10_of_the_rate_per_second_in_pure_water": {"ωB97M-V": 0.3, "PBE0-D3(BJ)": 0.4, "r²SCAN-D4": 1.1, "LC-ωPBE-D3(BJ)": 0.5, "CCSD(T)": -1.1, "ωB97M-V in C-PCM": -0.6}}, {"celsius": 80, "barrier_by_ωB97M-V_kJ_per_mol": 79.6, "log10_of_the_rate_per_second_in_pure_water": {"ωB97M-V": 1.1, "PBE0-D3(BJ)": 2.1, "r²SCAN-D4": 2.7, "LC-ωPBE-D3(BJ)": 1.8, "CCSD(T)": -0.1, "ωB97M-V in C-PCM": 0.3}}, {"celsius": 160, "barrier_by_ωB97M-V_kJ_per_mol": 91.9, "log10_of_the_rate_per_second_in_pure_water": {"ωB97M-V": 1.9, "PBE0-D3(BJ)": 2.7, "r²SCAN-D4": 3.6, "LC-ωPBE-D3(BJ)": 2.4, "CCSD(T)": 0.9, "ωB97M-V in C-PCM": 1.2}}], "another_path": {"mechanism": "associative: the centre takes a new group, and the bond breaks afterwards", "points": ["the reactants' complex", "saddle 1", "intermediate 1", "saddle 2", "intermediate 2", "saddle 3", "intermediate 3", "saddle 4", "intermediate 4", {"point": "saddle 7", "what": "Between the two ends of its descents, Si2–H4 breaks, H18 moves from O5 to H4 and H19 moves from O7 to O5.", "unstable_mode_per_cm": "687i", "that_mode_mostly_changes": ["O5–H18", "Si2–H4", "H4–H18"], "free_energy_at_25_C_kJ_per_mol": {"ωB97M-V": 52.7, "PBE0-D3(BJ)": 42.9, "r²SCAN-D4": 24.7, "LC-ωPBE-D3(BJ)": 47.2, "CCSD(T)": 63.6, "ωB97M-V in C-PCM": 57.6}, "energy_without_thermal_terms_by_ωB97M-V_kJ_per_mol": -7.1, "centre": "Si2", "centre's_charge": 1.49, "centre's_neighbours": [{"atoms": "Si2–H4", "group": "H₂, which leaves", "length_ang": 1.966, "bond_order": 0.24, "charge": -0.24}, {"atoms": "Si2–N1", "group": "NH₃", "length_ang": 1.977, "bond_order": 0.44, "charge": -0.76, "hydrogen_bonds_accepted": 0, "angle_from_the_leaving_atom": 86}, {"atoms": "Si2–N3", "group": "NH₃", "length_ang": 1.994, "bond_order": 0.42, "charge": -0.76, "hydrogen_bonds_accepted": 0, "angle_from_the_leaving_atom": 84}, {"atoms": "Si2–O7", "group": "OH", "length_ang": 1.693, "bond_order": 0.66, "charge": -0.97, "hydrogen_bonds_accepted": 0, "angle_from_the_leaving_atom": 87}, {"atoms": "Si2–O8", "group": "OH", "length_ang": 1.697, "bond_order": 0.66, "charge": -0.94, "hydrogen_bonds_accepted": 0, "angle_from_the_leaving_atom": 174}, {"atoms": "Si2–H11", "group": "H", "length_ang": 1.489, "bond_order": 0.8, "charge": -0.25, "angle_from_the_leaving_atom": 76}], "other_changing_bonds": [{"atoms": "H4–H18", "length_ang": 0.932, "bond_order": 0.55}, {"atoms": "O5–H18", "length_ang": 1.362, "bond_order": 0.31}]}, "the products' complex"], "barrier_at_25_C_kJ_per_mol": {"ωB97M-V": 83.7, "PBE0-D3(BJ)": 77.0, "r²SCAN-D4": 66.7, "LC-ωPBE-D3(BJ)": 83.0, "CCSD(T)": 92.5, "ωB97M-V in C-PCM": 85.6}}, "net_reaction": {"about": "That bond's reaction with the neutral reagent, between separate molecules in the continuum with no explicit water, each at 1 mol/L but for water, which is pure. Against eight measured equilibria, ωB97M-V's net reactions are 28 kJ/mol (109%) too favourable for the four in which HF replaces a borate's OH, and 6 (47%) off on average for the rest.", "smiles": "N[SiH2]N + O >> N[SiH](N)O + [H][H]", "free_energy_at_25_C_kJ_per_mol": {"ωB97M-V": -88.8, "PBE0-D3(BJ)": -81.4, "r²SCAN-D4": -94.9, "LC-ωPBE-D3(BJ)": -84.9, "CCSD(T)": -87.8, "ωB97M-V in C-PCM": -95.6}, "energy_without_thermal_terms_by_ωB97M-V_kJ_per_mol": -77.5}, "other_saddles_or_held_points": {"about": "These are the structures' own B3LYP-D4 energies, with no thermal terms, above the reactants' complex. None is on the paths above.", "list": [{"between": ["intermediate 4", "intermediate 2"], "is_a_saddle": true, "energy_kJ_per_mol": 29.6, "changing_bonds_ang": ["N–H 1.08", "Si–O 2.74", "O–H 1.56", "O–H 1.02"]}, {"between": ["the reactants' complex", "intermediate 2"], "is_a_saddle": true, "energy_kJ_per_mol": 60.0, "changing_bonds_ang": ["Si–O 2.33", "O–H 1.04", "O–H 1.50"]}, {"between": ["the products' complex", "intermediate 2"], "is_a_saddle": true, "energy_kJ_per_mol": 75.3, "changing_bonds_ang": ["Si–H 2.00", "H–H 0.93", "O–H 1.03", "O–H 1.38", "O–H 1.52"]}]}, "starts_in_the_search": 9378, "doubts": ["Some of these results are doubtful; see the notes after them."], "series": ["Si–H, with H or NH₂ on the centre, in which what changes is the number of NH₂ groups on the centre", "SiH(NH₂)₂–H with each etchant"], "structures_ang": {"the separate cluster": ["N -1.039 0.898 0.660", "Si 0.173 -0.319 0.486", "N 0.903 -0.648 -1.043", "H -0.781 1.881 0.574", "H -1.966 0.746 0.262", "H -0.469 -1.587 0.908", "H 1.283 0.085 1.382", "H 1.544 0.032 -1.451", "H 0.352 -1.090 -1.779"], "the reactants' complex": ["N -0.660 -0.092 1.567", "Si -1.373 -1.507 0.864", "N -0.606 -1.765 -0.671", "H -1.168 -2.587 1.864", "O -1.372 2.415 -0.152", "O -0.232 0.744 -2.001", "O 2.118 -0.115 1.115", "O 2.412 1.197 -1.266", "H -0.758 -0.002 2.580", "H 1.140 -0.106 1.313", "H -2.821 -1.400 0.553", "H -1.110 -2.355 -1.335", "H -0.398 -0.135 -1.574", "H 2.369 0.722 -0.397", "H -1.005 1.838 -0.869", "H 0.723 0.915 -1.825", "H 3.067 0.710 -1.788", "H -2.327 2.433 -0.312", "H 2.533 0.338 1.864", "H -0.905 0.804 1.128", "H 0.375 -2.052 -0.658"], "saddle 1": ["N 0.448 -1.374 -1.804", "Si -0.413 0.204 -1.343", "N 0.996 1.048 -0.860", "H -1.357 -0.421 -0.392", "O -1.444 2.084 -0.589", "O 0.505 -0.587 2.282", "O -1.134 1.572 2.031", "O 1.429 -2.147 0.422", "H 1.190 -1.262 -2.503", "H -0.199 -2.078 -2.173", "H -1.043 0.592 -2.622", "H 1.837 0.536 -0.603", "H 0.955 1.954 -0.403", "H -1.403 1.987 0.404", "H -2.387 2.090 -0.814", "H 0.845 -1.226 1.556", "H 0.246 -1.152 3.024", "H -0.535 0.781 2.100", "H -0.676 2.278 2.511", "H 1.232 -3.078 0.600", "H 0.911 -1.799 -0.827"], "intermediate 1": ["N 0.209 -2.343 -2.504", "Si -0.373 -0.907 -1.217", "N 1.169 -0.953 -0.466", "H -1.480 -1.793 -0.785", "O -0.999 0.426 -0.063", "O 0.439 2.174 2.688", "O -0.901 0.043 2.479", "O 0.336 2.608 0.204", "H 1.012 -2.067 -3.080", "H -0.552 -2.569 -3.153", "H -0.653 -0.029 -2.379", "H 1.936 -1.554 -0.753", "H 1.419 -0.347 0.309", "H -0.504 1.324 -0.071", "H -1.050 0.192 0.934", "H 0.422 2.486 1.248", "H 1.343 2.011 2.992", "H -0.333 0.916 2.638", "H -1.737 0.178 2.950", "H -0.169 3.424 0.069", "H 0.465 -3.221 -2.039"], "saddle 2": ["N 0.216 -2.317 -2.532", "Si -0.366 -0.902 -1.213", "N 1.160 -1.009 -0.434", "H -1.498 -1.783 -0.836", "O -0.981 0.412 -0.050", "O 0.432 2.258 2.622", "O -0.881 0.044 2.540", "O 0.301 2.556 0.194", "H 1.038 -2.043 -3.081", "H -0.535 -2.505 -3.205", "H -0.598 0.008 -2.361", "H 1.912 -1.633 -0.711", "H 1.405 -0.437 0.369", "H -0.472 1.336 -0.039", "H -1.044 0.168 0.931", "H 0.396 2.471 1.311", "H 1.355 2.144 2.890", "H -0.345 0.916 2.655", "H -1.711 0.180 3.020", "H -0.224 3.350 0.017", "H 0.440 -3.215 -2.089"], "intermediate 2": ["N -1.534 -0.019 -0.088", "Si -0.437 -0.887 0.973", "N -0.784 -2.558 -0.286", "H -0.980 -1.769 2.042", "O 1.746 2.329 1.183", "O 2.402 1.478 -1.407", "O -0.014 0.472 1.996", "O -0.093 0.671 -2.392", "H -2.305 -0.526 -0.522", "H -1.883 0.870 0.271", "H 0.971 -1.072 0.547", "H -1.759 -2.876 -0.297", "H -0.223 -3.352 0.036", "H 1.098 1.648 1.513", "H 2.494 2.285 1.797", "H 1.529 1.208 -1.771", "H -0.515 -2.384 -1.259", "H -0.729 0.837 2.540", "H 2.203 1.776 -0.491", "H -0.563 1.408 -2.810", "H -0.624 0.458 -1.573"], "saddle 3": ["N -1.094 -1.198 -1.966", "Si 0.292 -0.152 -1.191", "N 1.795 0.953 -0.355", "H 1.324 -0.676 -2.122", "O -0.441 0.514 2.605", "O 0.681 2.856 1.731", "O 0.116 -0.853 0.328", "O -1.456 -2.931 -0.201", "H -0.840 -1.572 -2.884", "H -1.364 -2.141 -1.161", "H -0.365 1.149 -1.478", "H 1.469 1.613 0.368", "H 2.262 1.513 -1.076", "H -0.483 -1.657 0.324", "H 0.246 2.066 2.136", "H 1.331 3.148 2.387", "H -2.363 -2.872 0.131", "H -1.406 0.546 2.679", "H -0.262 -0.003 1.778", "H -1.959 -0.668 -2.106", "H 2.518 0.366 0.074"], "intermediate 3": ["N 0.192 -0.749 -2.136", "Si 0.970 0.404 -0.649", "N 1.916 1.611 0.680", "H 2.221 -0.393 -0.749", "O -0.432 0.849 2.862", "O -2.720 0.340 -0.421", "O -0.210 0.018 0.378", "O -0.722 -2.560 0.754", "H -0.755 -0.448 -2.389", "H 0.753 -0.725 -2.993", "H 0.869 1.571 -1.566", "H 1.321 2.387 0.986", "H 2.768 2.025 0.287", "H -1.565 -2.717 0.307", "H -1.227 0.412 3.201", "H -3.040 -0.553 -0.616", "H -0.533 -1.586 0.604", "H -0.348 0.529 1.910", "H -1.771 0.210 -0.126", "H 0.119 -1.731 -1.851", "H 2.195 1.105 1.527"], "saddle 4": ["N -0.925 -0.693 -1.508", "Si -0.627 0.782 -0.200", "N -0.081 2.281 0.961", "H -2.063 0.845 0.207", "O -1.763 -2.284 1.631", "O 2.134 -1.502 0.097", "O -0.016 -0.322 0.921", "O 1.669 0.769 -0.860", "H -0.051 -0.989 -1.954", "H -1.329 -1.527 -1.070", "H -0.558 1.715 -1.358", "H -0.245 2.097 1.955", "H -0.566 3.153 0.725", "H 1.771 0.804 -1.822", "H -1.120 -1.570 1.382", "H 2.860 -1.497 0.737", "H 2.008 -0.168 -0.544", "H -1.296 -3.109 1.434", "H 0.832 -0.839 0.676", "H -1.557 -0.408 -2.263", "H 0.923 2.461 0.854"], "intermediate 4": ["N -0.888 -1.958 0.884", "Si 0.046 -0.515 -0.284", "N -1.303 -1.195 -1.706", "H 0.959 -1.624 -0.752", "O 0.778 3.242 -0.566", "O 1.088 2.382 2.113", "O 1.068 -0.084 1.103", "O 0.659 0.668 -1.452", "H -1.897 -1.811 0.991", "H -0.484 -1.925 1.823", "H -1.040 0.419 0.169", "H -2.283 -1.110 -1.418", "H -1.151 -2.170 -1.981", "H 1.479 0.382 -1.880", "H 0.737 2.321 -0.930", "H 1.066 1.443 1.768", "H 0.299 2.465 2.668", "H 0.867 3.091 0.399", "H 1.952 -0.476 1.061", "H -0.757 -2.914 0.539", "H -1.194 -0.629 -2.551"], "saddle 5": ["N -0.679 -2.070 -0.205", "Si 0.392 -0.640 0.608", "N 1.490 0.882 1.254", "H -0.729 0.879 -0.801", "O -2.206 -0.431 -2.245", "O 0.350 3.053 -0.518", "O 1.099 -1.768 1.640", "O -0.938 -0.081 1.490", "H -1.303 -2.531 0.465", "H -1.271 -1.700 -0.966", "H 1.186 -0.591 -0.639", "H 1.248 1.737 0.726", "H 2.493 0.722 1.110", "H -1.427 0.561 0.948", "H -1.789 -0.460 -3.120", "H -0.140 2.186 -0.709", "H 0.889 3.207 -1.309", "H -1.611 0.182 -1.700", "H 1.677 -1.439 2.341", "H -0.084 -2.797 -0.615", "H 1.355 1.099 2.247"], "intermediate 5": ["N -0.390 -0.455 1.157", "Si 1.002 -0.833 -0.176", "N 2.420 -1.298 -1.467", "H -1.544 1.674 -0.961", "O -2.962 -0.311 -0.397", "O -0.680 2.526 1.229", "O 0.415 0.244 -1.270", "O 2.230 -0.403 0.871", "H -0.416 0.533 1.462", "H -1.327 -0.641 0.762", "H 0.560 -2.246 -0.208", "H 2.024 -1.660 -2.340", "H 3.007 -0.496 -1.721", "H 1.994 -0.080 1.752", "H -3.727 0.005 0.109", "H -1.428 2.901 1.717", "H -1.068 2.252 0.340", "H -2.460 0.525 -0.648", "H -0.406 0.824 -1.100", "H -0.293 -1.039 1.994", "H 3.048 -2.022 -1.103"], "saddle 6": ["N -0.397 -0.478 1.187", "Si 0.992 -0.813 -0.198", "N 2.438 -1.306 -1.479", "H -1.406 1.595 -1.002", "O -3.002 -0.340 -0.412", "O -0.653 2.559 1.263", "O 0.382 0.254 -1.251", "O 2.225 -0.395 0.860", "H -0.430 0.504 1.502", "H -1.331 -0.674 0.796", "H 0.572 -2.236 -0.209", "H 2.043 -1.672 -2.350", "H 3.023 -0.504 -1.735", "H 1.980 -0.064 1.736", "H -3.755 0.024 0.078", "H -1.426 2.951 1.699", "H -0.985 2.279 0.372", "H -2.469 0.452 -0.677", "H -0.580 0.960 -1.086", "H -0.286 -1.069 2.016", "H 3.066 -2.027 -1.109"], "the products' complex": ["N -0.217 -0.565 -2.500", "Si 0.164 -0.870 -0.560", "N 0.670 -1.421 1.333", "H 1.707 1.572 1.879", "O -2.102 1.983 -1.574", "O -1.319 1.081 2.371", "O -0.749 0.341 -0.062", "O 1.783 -0.664 -0.962", "H -1.220 -0.648 -2.691", "H 0.065 0.369 -2.813", "H -0.368 -2.248 -0.728", "H 1.270 -2.252 1.373", "H -0.181 -1.648 1.856", "H 2.438 -0.735 -0.253", "H -2.505 2.615 -0.962", "H -0.492 1.413 2.750", "H 2.304 1.469 2.341", "H -1.578 1.347 -0.986", "H -1.069 0.780 1.437", "H 0.258 -1.239 -3.108", "H 1.142 -0.680 1.861"], "saddle 7": ["N 0.924 -0.764 -1.332", "Si 0.430 -0.851 0.581", "N -0.400 -0.827 2.394", "H -1.280 -0.049 0.033", "O -0.916 2.168 -0.409", "O -0.526 1.389 -2.894", "O 0.997 0.727 0.818", "O 1.811 -1.705 1.073", "H 0.361 -0.098 -1.888", "H 1.900 -0.470 -1.439", "H -0.430 -2.027 0.272", "H -0.572 -1.775 2.743", "H 0.194 -0.353 3.082", "H 2.564 -1.153 1.327", "H -1.665 2.671 -0.055", "H -0.763 1.776 -1.998", "H -1.364 1.063 -3.256", "H -1.203 0.863 -0.143", "H 0.399 1.435 0.477", "H 0.840 -1.680 -1.783", "H -1.301 -0.340 2.399"]}, "notes_on_the_results": {"doubts": ["Another path's highest level is nearly as low, and its barrier differs by over 10 kJ/mol. Which of the two is taken is uncertain."]}, "run_times": ["search by a learned potential (OrbMol-v2) plus a model of solvation, 2 runs (12 to 21 atoms): 287 to 971 s each on 16 vCPUs (AMD EPYC).", "convergence of saddles, with the descents to their ends, by B3LYP-D4 in C-PCM water, in PySCF, 10 runs (21 atoms): 280 to 652 s each on 4 vCPUs (AMD EPYC, Intel Xeon).", "relaxation of the lowest candidates by B3LYP-D4 in C-PCM water, in PySCF, 12 runs (2 to 21 atoms): 12 to 413 s each on 4 vCPUs (AMD EPYC, Intel Xeon).", "vibrations by B3LYP-D4 in C-PCM water, in PySCF, 14 runs (21 atoms): 243 to 380 s each on 16 vCPUs (AMD EPYC, Intel Xeon).", "def2-TZVPD single points in PySCF, in four functionals in SMD water, and in ωB97M-V also in C-PCM and a vacuum, 22 runs (2 to 21 atoms): 5 to 450 s each on 4 vCPUs (AMD EPYC, Intel Xeon).", "search by a learned potential (OrbMol-v2) plus a model of solvation, 4 runs (2 to 10 atoms): 10 to 241 s each on 4 vCPUs (AMD EPYC).", "vibrations by B3LYP-D4 in C-PCM water, in PySCF, 5 runs (2 to 12 atoms): 4 to 235 s each on 4 vCPUs (AMD EPYC, Intel Xeon)."]}